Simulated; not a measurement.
{"formula": "Sr5As2OS", "space_group": "P4/mmm", "property": "phonon spectrum", "method": {"name": "harmonic phonons by finite displacements in r²SCAN+rVV10", "program": "The DFT code for the forces and phonopy 4.13 for the interpolation, with our own scripts for the force constants and sums", "known_error": "In our tests of r²SCAN on insulators without moments, the highest optical frequency at Γ, without any longitudinal shift, was typically 1.3% from the measured one (91 crystals) and the entropy at 298 K 1.2% (62), with nine in ten within about 6 and 4%, but one soft polar mode was 30% too low."}, "notes": ["The force constants are from frozen waves at 8 distinct wavevectors, on a superlattice that is at least 13 Å across.", "The LO–TO splitting is from Born charges and ε∞ found by perturbation theory with r²SCAN.", "The optical frequencies at Γ are without the shift of the longitudinal modes.", "The sums over the modes are given whether or not the crystal survives to each temperature, and leave out anharmonicity and thermal expansion.", "An instability between the calculated wavevectors could be missed, as could a weak one to a uniform strain.", "The Debye temperature is that of a Debye spectrum with the same mean frequency, and can lie far from the usual one, which rests on the sound waves.", "The dispersion's lines are in the reciprocal axes of the conventional cell, and run from Γ up to the wave that doubles the primitive cell. A point with * is interpolated, which is least sure for the lowest branches, and can make a real mode imaginary. At ζ = 0 the longitudinal modes have their shift for that direction.", "The remaining notes are on the crystal's structure and ground state.", "The gap in r²SCAN+rVV10 is typically 20 to 30% too narrow, by our tests."], "caution": "Some of these results are doubtful; see the notes after them.", "values": {"has_imaginary_modes": null, "highest_frequency_cm-1": 498, "optical_frequencies_at_gamma_cm-1": [41, 41, 69, 69, 69, 74, 74, 84, 84, 84, 109, 109, 112, 112, 126, 132, 137, 163, 163, 178, 186, 314, 407, 407], "highest_longitudinal_frequency_at_gamma_cm-1": 436, "frequencies_at_zone_boundary_cm-1": {"M": [11, 24, 24, 49, 49, 87, 87, 91, 102, 116, 116, 116, 116, 119, 124, 124, 125, 134, 134, 145, 163, 167, 174, 272, 297, 492, 492], "A": [11, 16, 16, 52, 52, 90, 90, 90, 102, 106, 106, 123, 124, 124, 124, 124, 124, 133, 133, 136, 167, 172, 184, 263, 299, 492, 492], "Z": [31, 31, 39, 39, 55, 55, 66, 69, 76, 81, 81, 83, 83, 109, 109, 112, 112, 127, 127, 159, 163, 163, 176, 240, 327, 407, 407], "X": [46, 50, 65, 67, 75, 78, 79, 86, 89, 90, 92, 107, 115, 119, 119, 133, 134, 136, 150, 152, 162, 162, 165, 236, 297, 415, 498], "R": [49, 50, 69, 69, 72, 74, 78, 82, 90, 100, 104, 106, 106, 107, 119, 127, 132, 136, 148, 150, 164, 164, 185, 231, 296, 415, 497]}, "dispersion_cm-1": {"(ζ, 0, 0)": {"ζ = 0": [0, 0, 0, 41, 60, 69, 69, 74, 74, 74, 84, 84, 87, 109, 109, 112, 126, 132, 137, 151, 163, 178, 184, 186, 314, 407, 436], "ζ = 1/4*": [36, 41, 52, 54, 70, 73, 75, 76, 84, 86, 92, 93, 105, 108, 114, 115, 135, 136, 138, 157, 164, 172, 177, 205, 304, 412, 470], "ζ = 1/2": [46, 50, 65, 67, 75, 78, 79, 86, 89, 90, 92, 107, 115, 119, 119, 133, 134, 136, 150, 152, 162, 162, 165, 236, 297, 415, 498]}, "(ζ, ζ, 0)": {"ζ = 0": [0, 0, 0, 41, 60, 69, 69, 74, 74, 74, 84, 84, 87, 109, 109, 112, 126, 132, 137, 151, 163, 178, 184, 186, 314, 407, 436], "ζ = 1/4": [33, 48, 54, 60, 62, 69, 75, 84, 86, 102, 104, 106, 115, 117, 119, 120, 130, 133, 135, 160, 169, 169, 173, 221, 300, 449, 471], "ζ = 1/2": [11, 24, 24, 49, 49, 87, 87, 91, 102, 116, 116, 116, 116, 119, 124, 124, 125, 134, 134, 145, 163, 167, 174, 272, 297, 492, 492]}, "(0, 0, ζ)": {"ζ = 0": [0, 0, 0, 41, 41, 69, 69, 69, 74, 74, 84, 84, 108, 109, 109, 112, 112, 126, 132, 147, 163, 163, 178, 239, 328, 407, 407], "ζ = 1/4*": [19, 19, 37, 41, 41, 61, 61, 69, 79, 79, 83, 83, 98, 109, 109, 112, 112, 127, 129, 154, 163, 163, 177, 239, 328, 407, 407], "ζ = 1/2": [31, 31, 39, 39, 55, 55, 66, 69, 76, 81, 81, 83, 83, 109, 109, 112, 112, 127, 127, 159, 163, 163, 176, 240, 327, 407, 407]}}, "density_of_states": {"bin_width_cm-1": 25, "percent_of_modes": [1, 9, 12, 17, 21, 11, 12, 3, 1, 2, 0, 3, 1, 0, 0, 0, 2, 1, 2, 3]}, "mean_frequency_cm-1": 143, "mean_frequency_by_element_cm-1": {"Sr": 110, "As": 119, "O": 342, "S": 154}, "debye_temperature_of_the_mean_frequency_K": 274, "widest_gap_cm-1": 79, "branch_groups": [{"branches": 24, "range_cm-1": [0, 272], "kinetic_energy_percent": {"Sr": 61, "As": 25}}, {"branches": 1, "range_cm-1": [296, 328], "kinetic_energy_percent": {"S": 83, "Sr": 14}}, {"branches": 2, "range_cm-1": [407, 498], "kinetic_energy_percent": {"O": 93}}], "zero_point_energy_meV_per_atom": 26.5, "vibrational_free_energy_meV_per_atom": {"50 K": 25, "100 K": 19, "200 K": -6, "298 K": -43, "600 K": -198, "1000 K": -463}, "vibrational_entropy_J_per_K_mol_atoms": {"50 K": 6.5, "100 K": 16.8, "200 K": 31.0, "298 K": 40.2, "600 K": 57.1, "1000 K": 69.7}, "isochoric_heat_capacity_J_per_K_mol_atoms": {"50 K": 11.0, "100 K": 18.1, "200 K": 22.3, "298 K": 23.6, "600 K": 24.6, "1000 K": 24.8}, "isochoric_specific_heat_at_298_K_J_per_g_K": 0.334, "mean_on_site_force_constant_N_per_m": {"Sr": 83, "As": 66, "O": 133, "S": 63}, "rms_displacement_along_one_axis_at_298_K_Å": null, "rms_displacement_along_one_axis_at_0_K_Å": null, "rms_displacement_by_axis_at_298_K_Å": null}, "structure": {"cell": {"a": 4.734, "c": 11.2}, "sites": [["Sr", "1a", 0, 0, 0], ["Sr", "2e", 0, 0.5, 0.5], ["Sr", "2h", 0.5, 0.5, 0.2523], ["As", "2g", 0, 0, 0.2956], ["O", "1d", 0.5, 0.5, 0.5], ["S", "1c", 0.5, 0.5, 0]], "relaxed_in": "r²SCAN+rVV10", "starting_structure": "a calculated one from the Alexandria database"}, "ground_state": {"method": "r²SCAN+rVV10", "program": "dft", "energy_above_hull_meV_per_atom": 66, "magnetic_order": "none"}, "notes_on_the_results": {"notes": ["The zone's boundary is listed only where a wave doubles the cell. The softest mode there has 100% of its kinetic energy on Sr, and moves the atoms mostly perpendicular to c. Sr moves furthest.", "A mode at Γ or on the zone's boundary is too soft, beside the calculation's noise, to be sure of its frequency or that it's real, so the displacements are unsettled and may be far off, and the sums at 50 to 200 K are less sure than the rest."]}, "run_times": {"this_property": ["r²SCAN+rVV10 single point (9 atoms, 128 k-points): 13 s on 4 vCPUs (AMD EPYC).", "r²SCAN+rVV10 single point, 43 runs: from 9 s (9 atoms, 128 k-points) to 70 s (36 atoms, 32 k-points) on 16 vCPUs (AMD EPYC), summing to 17 min.", "r²SCAN DFPT permittivity and Born charges with their ground state (9 atoms, 100 k-points, further k-points of its own for the field's response): 33 s on 16 vCPUs (AMD EPYC).", "phonopy, phonon spectrum and thermal properties from given force constants (9 atoms): 2 s on 4 vCPUs (Intel Xeon).", "phonopy, phonon density of states from given force constants (9 atoms): 2 s on 4 vCPUs (Intel Xeon).", "phonopy, phonon dispersion from given force constants (9 atoms): 1 s on 4 vCPUs (Intel Xeon).", "Together these used 4.8 vCPU-hours."]}}